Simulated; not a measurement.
{"formula": "CaAl2O4", "space_group": "P2_1/c", "property": "refractive index and optical absorption", "method": {"name": "r²SCAN by independent particles, moved to HSE06's gap, without excitons, local fields, phonons or spin–orbit coupling", "program": "dft", "known_error": "In our tests on 54 crystals with direct gaps over 1.2 eV, it missed the refractive index measured below the gap by 3% on average, while Abbe numbers were about a quarter too high, and absorption near the edge was often only half the measured."}, "notes": ["The onsets share the error of HSE06's gap. In our tests on 19 crystals other than halides to which it gave over 6 eV, HSE06 missed the measured gap, mostly an edge of absorption, by 0.65 eV on average, and was usually too narrow.", "The remaining notes are on the crystal's structure and ground state.", "The measured crystal that matches it was made under high pressure, and may be only metastable at normal pressure.", "A real form can lie above another if it is made at high pressure or temperature. DFT can also misrank two forms, as r²SCAN puts rutile above anatase, and hcp Co above bcc.", "The gap in r²SCAN is typically 20 to 30% too narrow, by our tests."], "caution": "The crystal's structure or ground state is in some doubt; see the notes after the results.", "structure": {"cell": {"a": 7.937, "b": 8.604, "c": 10.274, "beta": 94.99}, "sites": [["Ca", "4e", 0.0008, 0.2141, 0.128], ["Ca", "4e", 0.4653, 0.2413, 0.1461], ["Al", "4e", 0.1787, 0.5559, 0.1388], ["Al", "4e", 0.2255, 0.0591, 0.3682], ["Al", "4e", 0.2934, 0.6081, 0.6162], ["Al", "4e", 0.304, 0.0976, 0.8901], ["O", "4e", 0.0212, 0.5156, 0.8301], ["O", "4e", 0.151, 0.7424, 0.0726], ["O", "4e", 0.2147, 0.0654, 0.0393], ["O", "4e", 0.23, 0.2442, 0.2921], ["O", "4e", 0.2712, 0.0777, 0.5376], ["O", "4e", 0.2844, 0.5752, 0.2974], ["O", "4e", 0.3495, 0.5665, 0.7824], ["O", "4e", 0.4886, 0.6578, 0.5612]], "relaxed_in": "r²SCAN", "starting_structure": "a measured one from the Crystallography Open Database"}, "values": {"refractive_index_at_long_wavelengths": 1.64, "electronic_permittivity": 2.7, "refractive_index_at_589_nm": 1.66, "refractive_index_at_589_nm_by_polarisation": {"at 13° from a": 1.65, "along b": 1.66, "at 18° from c": 1.67}, "birefringence_at_long_wavelengths": 0.02, "birefringence_at_589_nm": 0.021, "abbe_number": 61, "onset_of_direct_absorption_at_1_per_μm_eV": 6.64, "onset_above_band_gap_eV": 0.38, "onset_of_direct_absorption_at_10_per_μm_eV": 7.35, "direct_absorption_at_589_nm_per_μm": 0, "efficiency_of_an_ideal_solar_cell_0.5_μm_thick_by_direct_absorption_percent": 0.0}, "measured": ["Measured: refractive index 1.643 (at 589 nm).", "Measured: refractive index 1.643 (at 589 nm, single value).", "Measured: size of the birefringence 0.02 (single crystal, at 589 nm)."], "ground_state": {"method": "r²SCAN", "program": "dft", "energy_above_hull_meV_per_atom": 10, "magnetic_order": "none"}, "notes_on_the_results": {"notes": ["Every transition is moved up by 1.01 eV, which makes the least direct gap 6.30 eV, as in HSE06. The band gap in HSE06 is 6.26 eV, and without phonons nothing is absorbed between the two.", "The transition across r²SCAN's least direct gap, at Γ, is weak: its Kane energy 2|p|²/m is 0.50 eV, as a mean over polarisations. That is summed over the 3 transitions within about 0.03 eV of the lowest. The first transition at that point whose mean Kane energy is 1 eV or more lies 0.41 eV higher.", "Direct absorption that is under 1 per μm, but can still matter in a thick piece, begins at the least direct gap of 6.30 eV.", "Some polarisation reaches 1 per μm at 6.62 eV, and at 6.71 eV all of them do, a spread of 0.09 eV. The first polarisation lies at 39° from c and the last at 41° from a, 88° apart.", "Up to 13 eV, the mean ε₂, smoothed, has a peak of 3.4 at 9.3 eV.", "The remaining notes are on the crystal's structure and ground state.", "The crystal lies 10 meV per atom above another structure of this formula, one from the Materials Project in space group P2_1/m."]}, "run_times": {"this_property": ["HSE06 single point with band energies (56 atoms, 8 k-points, bands at 2 k-points): 46 s on 16 vCPUs (AMD EPYC).", "r²SCAN single point with independent-particle optics, 2 runs (56 atoms, 30 k-points): 32 s (1 k-point for the optics, 140 empty bands) and 19 min (195 empty bands) on 16 vCPUs (AMD EPYC).", "Together these used 5.4 vCPU-hours."]}}